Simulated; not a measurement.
{"formula": "YbOsF6", "space_group": "Fm-3m", "property": "electric field gradients and quadrupole couplings", "method": {"name": "r²SCAN", "program": "dft", "known_error": "In our tests on 74 crystals, none a known magnet or with a U, 83 quadrupole couplings lay typically 10% from the measured ones, but small ones can be far off, and in four salts with nearly degenerate d orbitals Fe's Mössbauer splittings were mostly 1.6 to 3 times too large."}, "notes": ["The gradients are for atoms at rest. Vzz is the tensor's principal value of largest size.", "Spin–orbit coupling is left out, which can move the gradients at and beside Yb and Os. In our tests it moved some heavy elements' by next to nothing, and Bi's in Bi₂Se₃ by over half.", "The remaining notes are on the crystal's structure and ground state.", "r²SCAN binds trivalent Yb too weakly, by about 0.6 eV for each Yb atom beyond its usual error, and divalent YbCl₂ by 0.4, in our tests against measurement. It also puts Yb's filled 4f levels too high, which narrows the gap of a compound of divalent Yb or closes it.", "The magnetic orders were compared without spin–orbit coupling, which is strong on Os, and can change which is lowest.", "r²SCAN can give a metal moments that are too large, or that the real one lacks, and can choose the wrong order."], "caution": "Some of these results are doubtful; see the notes after them.", "values": {"sites": {"Yb": {"Vzz_1e21_V_per_m2": null}, "Os": {"Vzz_1e21_V_per_m2": null}, "F": {"Vzz_1e21_V_per_m2": 14.2, "asymmetry": 0.22, "Vzz_axis": "along ⟨100⟩"}}}, "structure": {"cell": {"a": 8.346}, "sites": [["Yb", "4a", 0, 0, 0], ["Os", "4b", 0.5, 0.5, 0.5], ["F", "24e", 0.2621, 0, 0]], "relaxed_in": "r²SCAN", "starting_structure": "a calculated one from the Alexandria database"}, "ground_state": {"method": "r²SCAN", "program": "dft", "energy_above_hull_meV_per_atom": 155, "magnetic_order": "antiferromagnetic"}, "notes_on_the_results": {"notes": ["In 10²¹ V/m², Vzz comes out as +5.41 (asymmetry 0.07) at Yb. That isn't given as a value, since the f shell may be partly filled, and this calculation can't be relied on for which of its orbitals are filled.", "In 10²¹ V/m², Vzz comes out as −31.6 (asymmetry 0.78) at Os. That isn't given as a value, since this run lacks the harder PAW data that we use for that element.", "At F, a coarser mesh of k-points changes the gradient by 16%.", "By Löwdin's projections, F's p orbital along the axis of Vzz holds 1.75 electrons, and the two across it 1.93 each on average. These counts move charge from anions to cations, so they compare only between sites with like neighbours, and to about 0.03 electron. In our tests an imbalance of under 0.2 electron followed the gradient poorly.", "The gradients are those of the magnetic state, whose order, uneven filling of the orbitals or slight distortion can give a site a gradient or an asymmetry that the structure's symmetry forbids. Where it makes a site's atoms differ, the largest is given. Vzz runs from +13.3 to +14.2 at F.", "The remaining notes are on the crystal's structure and ground state.", "In its magnetic order, a distortion strains the crystal by up to 0.7% and shifts atoms by up to 0.02 Å, which is averaged out in the structure that is given.", "With an open 4f shell on Yb, the crystal may really have a gap: in our tests r²SCAN left none in NaYbS₂, to which HSE06 gave 2.2 eV.", "Spin–orbit coupling takes the ground state's density of states at the Fermi level from 0.76 to 1.30 per eV per atom. So large a change may come from a sharp peak, and is then unreliable."]}, "run_times": {"this_property": ["r²SCAN single point with electric field gradients, 2 runs (32 atoms, spin-polarised): 7.9 min (96 k-points) and 16 min (180 k-points) on 16 vCPUs (Intel Xeon).", "r²SCAN single point, with its SCF unconverged (32 atoms, 216 k-points, spin-polarised): 9.5 min on 16 vCPUs (Intel Xeon).", "r²SCAN single point (32 atoms, 216 k-points, spin-polarised): 28 min on 32 vCPUs (Intel Xeon).", "Together these used 24 vCPU-hours."]}}